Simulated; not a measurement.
{"formula": "Sc5Rh2", "space_group": "C2/c", "property": "electric field gradients and quadrupole couplings", "method": {"name": "r²SCAN", "program": "dft", "known_error": "In our tests on 74 crystals, 83 quadrupole couplings of various elements lay typically 10% from the measured ones, and within 25% four times in five, though small ones can be far off."}, "notes": ["The gradients are for atoms at rest. Vzz is the tensor's principal value of largest size. A coupling is the size of eQVzz/h, for the isotope's tabulated quadrupole moment Q (Stone, IAEA, INDC(NDS)-0833, 2021). A site's number counts its element's sites in the structure's order."], "caution": "Some of these results are doubtful; see the notes after them.", "structure": {"cell": {"a": 14.726, "b": 6.079, "c": 6.641, "beta": 96.7}, "sites": [["Sc", "4e", 0, 0.0712, 0.25], ["Sc", "8f", 0.0926, 0.3719, 0.92], ["Sc", "8f", 0.222, 0.0608, 0.3135], ["Rh", "8f", 0.1103, 0.2192, 0.5659]], "relaxed_in": "r²SCAN", "starting_structure": "a calculated one from the Alexandria database"}, "values": {"sites": {"Sc1": {"Vzz_1e21_V_per_m2": -1.24, "asymmetry": 0.0, "Vzz_axis": "at 40° to its shortest bond (to Rh)", "isotope": "45Sc", "quadrupole_coupling_size_MHz": 6.59, "highest_NQR_line_MHz": 1.41}, "Sc2": {"Vzz_1e21_V_per_m2": -3.07, "asymmetry": 0.55, "Vzz_axis": "at 30° to its shortest bond (to Rh)", "isotope": "45Sc", "quadrupole_coupling_size_MHz": 16.3, "highest_NQR_line_MHz": 3.39}, "Sc3": {"Vzz_1e21_V_per_m2": -3.42, "asymmetry": 0.5, "Vzz_axis": "towards a neighbouring Rh", "isotope": "45Sc", "quadrupole_coupling_size_MHz": 18.2, "highest_NQR_line_MHz": 3.79}, "Rh": {"Vzz_1e21_V_per_m2": 10.2, "asymmetry": 0.24}}}, "ground_state": {"method": "r²SCAN", "program": "dft", "energy_above_hull_meV_per_atom": 19, "magnetic_order": "none"}, "notes_on_the_results": {"notes": ["At Rh, a coarser mesh of k-points may change the gradient by up to a quarter, or by 0.04 × 10²¹ V/m² where it is small."]}, "run_times": {"this_property": ["r²SCAN single point with electric field gradients, 2 runs (14 atoms): 19 s (320 k-points) and 33 s (720 k-points) on 16 vCPUs (AMD EPYC)."]}}